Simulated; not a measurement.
{"formula": "AgBiO(SeO4)", "space_group": "C2/c", "property": "refractive index and optical absorption", "method": {"name": "r²SCAN by independent particles, moved to HSE06's gap, without excitons, local fields, phonons or spin–orbit coupling", "program": "dft", "known_error": "In our tests on 54 crystals with direct gaps over 1.2 eV, it missed the refractive index measured below the gap by 3% on average, while Abbe numbers were about a quarter too high, and absorption near the edge was often only half the measured."}, "notes": ["Local fields, which are strong in a molecule or a molecular ion, would lower the index most along its bonds, and can halve the birefringence. If p, d or f levels of Bi form a band edge, spin–orbit coupling mixes them, which can brighten a weak or forbidden transition, though not one that parity forbids, and can shrink the spread between polarisations.", "The onsets share the error of HSE06's gap. In our tests on 56 compounds of Tl, Pb or Bi, HSE06 without spin–orbit coupling missed the measured gap by 0.5 eV on average, and was usually too wide.", "The remaining notes are on the crystal's structure and ground state.", "r²SCAN puts Cu's and Ag's filled d levels too high, so such a compound's gap is typically 0.8 to 1.5 eV too narrow, and can close.", "With spin–orbit coupling a gap in r²SCAN is usually too narrow, so it needn't be nearer the real one than the gap without."], "caution": "Some of these results are doubtful; see the notes after them.", "structure": {"cell": {"a": 7.88, "b": 9.309, "c": 8.141, "beta": 116.94}, "sites": [["Ag", "4e", 0, 0.323, 0.25], ["Bi", "4a", 0, 0, 0], ["Se", "4e", 0, 0.6623, 0.25], ["O", "4e", 0, 0.0947, 0.25], ["O", "8f", 0.0931, 0.2374, 0.6445], ["O", "8f", 0.1621, 0.4478, 0.9007]], "relaxed_in": "r²SCAN", "starting_structure": "a calculated one from the Alexandria database"}, "values": {"refractive_index_at_long_wavelengths": 2.1, "electronic_permittivity": 4.41, "refractive_index_at_589_nm": 2.37, "refractive_index_at_589_nm_by_polarisation": {"along b": 2.13, "nearly perpendicular to the bc plane": 2.16, "at 4° from c": 2.76}, "birefringence_at_long_wavelengths": 0.227, "birefringence_at_589_nm": 0.63, "abbe_number": null, "onset_of_direct_absorption_at_1_per_μm_eV": 1.98, "onset_above_band_gap_eV": 0.24, "onset_of_direct_absorption_at_10_per_μm_eV": 3.22, "direct_absorption_at_589_nm_per_μm": 2.3, "efficiency_of_an_ideal_solar_cell_0.5_μm_thick_by_direct_absorption_percent": 20.2}, "ground_state": {"method": "r²SCAN", "program": "dft", "energy_above_hull_meV_per_atom": 126, "magnetic_order": "none"}, "notes_on_the_results": {"notes": ["Every transition is moved up by 0.72 eV, which makes the least direct gap 1.86 eV, as in HSE06. The band gap in HSE06 is 1.74 eV, and without phonons nothing is absorbed between the two.", "The transition across r²SCAN's least direct gap, at Γ, is weak: its Kane energy 2|p|²/m is 0.22 eV, as a mean over polarisations. The first transition at that point whose mean Kane energy is 1 eV or more lies 2.20 eV higher.", "Some polarisation reaches 1 per μm at 1.88 eV, and at 3.05 eV all of them do, a spread of 1.17 eV. The first polarisation lies at 21° from a and the last along b, 90° apart.", "Up to 9 eV, the mean ε₂, smoothed by 0.1 eV, has 5 peaks, of which the lowest in energy and the most prominent are 0.82 at 2.2 eV, 3.1 at 4.2 eV, 4.3 at 6.7 eV and 3.6 at 8.4 eV.", "Light of 589 nm lies above the direct gap, so the index there is the real part of a complex one, which we haven't tested and which can change fast with the wavelength. The mean index doesn't rise from 656 nm to 486, where it is 2.28 and 2.22, so it has no Abbe number.", "Sunlight (AM1.5G) offers 21.3 mA/cm² above the band gap of 1.74 eV, of which a film 500 nm thick on a mirror, with no reflection at its front, absorbs 15.3 by direct transitions. With only the radiative loss of a perfect absorber with that gap, a film's efficiency would be 20.2%.", "Spin–orbit coupling, which is left out, narrows the least direct gap by 0.31 eV, and may move the onsets by as much. The absorption at 589 nm could then be much stronger. A solar cell's efficiency could be far from this one."]}, "run_times": {"this_property": ["HSE06 single point with band energies (16 atoms, 63 k-points, bands at 5 k-points): 39 s on 16 vCPUs (AMD EPYC).", "r²SCAN single point with independent-particle optics (16 atoms, 64 k-points, 32-point k-mesh for the optics, 135 bands, k·p interpolation between the k-points): 65 s on 4 vCPUs (AMD EPYC).", "r²SCAN single point with independent-particle optics (16 atoms, 64 k-points, 1 k-point for the optics, 22 empty bands): 23 s on 4 vCPUs (AMD EPYC).", "Together these used 16 vCPU-minutes."]}}